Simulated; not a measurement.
{"formula": "Ni2ZnAl", "space_group": "P4/mmm", "property": "orbital make-up of the electronic states", "method": {"name": "r²SCAN, with Löwdin's projections of the states", "program": "our DFT code", "known_error": "In our tests on 61 crystals, our DFT code and VASP agreed within 0.05 eV on a centre and 1 point on a share nine times in ten, but another choice of orbitals often changes a share by 10 to 60% of itself, and typically moves a centre by 0.1 eV, or by 0.3 for an early metal's d and 0.7 for a metal's p."}, "notes": ["Our DFT code projects the states on free atoms' orbitals, made orthogonal by Löwdin's method, and our own script averages over energy, so counts and shares are approximate.", "A shell's centre is the mean energy of the middle 80% of its filled states, over all its element's atoms, and its marks are the means around their 10% and 90% points. Its count includes its share of the bonds, so a formally empty shell has one too.", "In our tests against measurement (in arXiv:1505.05245 and arXiv:2007.11150), r²SCAN put the d states of Zn and Cd 1.6 to 3.2 eV too high.", "Energies are from the Fermi level, and states are counted down to −12 eV, or −17 for Zn 3d and Al 3p. A shell may have gaps between its marks, so its centre is a mean and needn't be a level. Weight in a distant band can pull a mark far out, and the centre too.", "Densities of states are of both spins, and are converged to about 5%, except beside narrow peaks and in dips. Those at the Fermi level are averaged over about 0.1 eV, so beside a steep edge they take in its tail.", "The rest of the states lies in shells that aren't named, such as most elements' outer s, or in no orbital, as between the atoms. Most metals' empty p shells aren't projected on, so their neighbours' counts and shares take in part of that weight."], "structure": {"cell": {"a": 2.853, "c": 5.723}, "sites": [["Ni", "2g", 0, 0, 0.2553], ["Zn", "1c", 0.5, 0.5, 0], ["Al", "1d", 0.5, 0.5, 0.5]], "relaxed_in": "r²SCAN", "starting_structure": "a calculated one from the Alexandria database"}, "values": {"filled_shells": {"Ni 3d": {"electrons_per_atom": 9.0, "centre_eV": -2.13, "lower_mark_eV": -3.8, "upper_mark_eV": -1.1}, "Zn 3d": {"electrons_per_atom": 10.0, "centre_eV": -7.53, "lower_mark_eV": -7.9, "upper_mark_eV": -6.8}, "Al 3p": {"electrons_per_atom": 2.6, "centre_eV": -4.52, "lower_mark_eV": -8.4, "upper_mark_eV": -1.3}}, "states_at_the_fermi_level_per_eV_per_atom": 0.48, "mean_states_per_eV_per_atom_in_ranges_from_the_fermi_level": {"−1.5 to 0 eV": 0.77, "−0.3 to 0 eV": 0.61, "0 to 0.3 eV": 0.42, "0 to 1.5 eV": 0.31}, "shares_at_the_fermi_level_percent": {"Ni 3d": 62, "Al 3p": 14, "Zn 3d": 1, "the rest": 23}, "states_at_the_fermi_level_per_eV_per_atom_of_its_element": {"Ni 3d": 0.59, "Zn 3d": 0.011, "Al 3p": 0.27}}, "ground_state": {"method": "r²SCAN", "program": "our DFT code", "energy_above_hull_meV_per_atom": 0, "magnetic_order": "none"}, "notes_on_the_results": {"notes": ["Within 1.5 eV of the Fermi level the density of states, per eV and atom and averaged over about 0.1 eV, is highest (2.90) at the lower end of that range. Within 1.5 eV of the Fermi level it is lowest (0.22) at the upper end of that range."]}, "run_times": {"this_property": ["Our DFT code, r²SCAN single point with density of states (4 atoms, 864 k-points, 6,348-point k-mesh for the density of states): 24 s on 4 vCPUs (AMD EPYC)."]}}